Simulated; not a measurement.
{"formula": "GdS2", "space_group": "P2_1/c", "property": "magnetic ordering temperature, exchange couplings and magnons", "method": {"name": "r²SCAN fit to collinear orders' energies, with a classical Monte Carlo", "program": "The DFT code and UppASD 6.0.2", "known_error": "Our tests had too few crystals with such spins to give its error."}, "notes": ["These values belong to the calculated collinear order, which may well not be the real one, and another order would have others.", "The couplings are from the energies of collinear orders, with the relaxed crystal held. 31 runs were made, in cells of up to 48 atoms. The k-meshes have 18 to 72 points.", "The Curie–Weiss temperature is much rougher than an ordering temperature, and can have the wrong sign where couplings compete.", "A coupling's neighbours are the number of such pairs that an atom of its first site has, on average.", "With the same couplings, quantum spins S would have mean-field and Curie–Weiss temperatures (S + 1)/S times as large as these classical ones.", "The model leaves out the spins' dipolar energy, which matters where they order at a few kelvin.", "The remaining notes are on the crystal's structure and ground state.", "r²SCAN can choose the wrong magnetic order, or give one to a crystal that really has none."], "caution": "Some of these results are doubtful; see the notes after them.", "values": {"neel_temperature_K": null, "mean_field_temperature_K": null, "curie_weiss_temperature_K": -9.9, "model_keeps_the_order": null, "magnon_bandwidth_meV": null, "mean_spins_with_what_they_induce_μB": {"Gd": 7.0}, "chief_couplings": [{"pair": "Gd–Gd", "distance_Å": 3.95, "neighbours": 2, "spins": "parallel", "J_meV": -0.26}, {"pair": "Gd–Gd", "distance_Å": 3.97, "neighbours": 2, "spins": "opposed", "J_meV": -0.23}, {"pair": "Gd–Gd", "distance_Å": 4.45, "neighbours": 1, "spins": "opposed", "J_meV": 0.13}, {"pair": "Gd–Gd", "distance_Å": 4.5, "neighbours": 2, "spins": "parallel", "J_meV": 0.11}, {"pair": "Gd–Gd", "distance_Å": 4.71, "neighbours": 1, "spins": "opposed", "J_meV": 0.18}, {"pair": "Gd–Gd", "distance_Å": 5.12, "neighbours": 1, "spins": "opposed", "J_meV": 0.23}, {"pair": "Gd–Gd", "distance_Å": 5.18, "neighbours": 2, "spins": "parallel", "J_meV": 0.23}, {"pair": "Gd–Gd", "distance_Å": 5.35, "neighbours": 1, "spins": "opposed", "J_meV": -0.62}, {"pair": "Gd–Gd", "distance_Å": 5.38, "neighbours": 2, "spins": "opposed", "J_meV": -0.74}, {"pair": "Gd–Gd", "distance_Å": 5.81, "neighbours": 2, "spins": "opposed", "J_meV": -0.28}, {"pair": "Gd–Gd", "distance_Å": 7.42, "neighbours": 1, "spins": "opposed", "J_meV": -0.15}]}, "structure": {"cell": {"a": 7.956, "b": 3.952, "c": 7.915, "beta": 90.15}, "sites": [["Gd", "4e", 0.2243, 0.2112, 0.3706], ["S", "4e", 0.1321, 0.7377, 0.1257], ["S", "4e", 0.4967, 0.6584, 0.3906]], "relaxed_in": "r²SCAN", "starting_structure": "a calculated one from the Materials Project"}, "ground_state": {"method": "r²SCAN", "program": "dft", "energy_above_hull_meV_per_atom": 5, "magnetic_order": "antiferromagnetic"}, "notes_on_the_results": {"notes": ["They are fitted to E = −Σ J e·e over pairs of unit vectors, so a positive J favours parallel spins. There are 16 couplings, out to 7.4 Å, which take in those of longer bonds. Of the couplings, 5 are too small to tell from none, and taken as none. The fit misses the energies by 0.05 meV per spin, where those energies span 3.4 meV per spin. So large a misfit could hide weak couplings that matter, so the results are rough.", "All of one atom's couplings add up to: Gd +2.90 meV. In such a sum each counts as positive where it favours this order. In the model, parallel spins lie 2.7 meV per spin above this order, with the structure held.", "Cooled in UppASD, the model ends in another collinear order, 0.08 meV per spin below this order. That gain is 5.3% of the cooled state's energy. In that state the Gd–Gd pairs at 4.50 Å that are parallel in this order have a mean cosine of −1.00, and the Gd–Gd pairs at 4.71 Å that are opposed in this order have a mean cosine of +1.00. The gain is under twice what the fit misses its own energies by, so it doesn't show which state is really lower.", "In a classical Monte Carlo (UppASD) the cooled state orders at 8.1 K, against 12 K in mean field. Since that state isn't the collinear order that was calculated, neither of its temperatures is given as a value.", "The remaining notes are on the crystal's structure and ground state.", "At its size, the gap in r²SCAN is typically 20 to 40% too narrow, by our tests, and can be under half the real one."]}, "run_times": {"this_property": ["r²SCAN single point, 3 runs (12 atoms, 72 k-points, spin-polarised): 17 to 92 s each on 4 vCPUs (AMD EPYC), summing to 2.4 min.", "r²SCAN single point, 28 runs (spin-polarised): from 9 s (12 atoms, 72 k-points) to 47 s (48 atoms, 24 k-points) on 16 vCPUs (AMD EPYC), summing to 8.4 min.", "UppASD, classical Heisenberg Monte Carlo temperature scan with the model's ground state (4 spins and 34 couplings per cell, supercells of some thousands of spins): 44 s on 16 vCPUs (AMD EPYC).", "Together these used 2.6 vCPU-hours."]}}